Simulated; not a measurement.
{"title": "A matched pair for the selective deposition of Mo: MoCl₅, with no inhibitor, on Mo(110) and on TiO₂", "precursor": "MoCl₅ [molybdenum pentachloride]", "co-reactant": "H₂ [hydrogen]", "series": ["Selective deposition: each precursor, with no inhibitor, on two surfaces. The first is bare Mo(110), and the second is amorphous TiO₂ with 4.1 OH per nm²", "Selective deposition: MoCl₅ [molybdenum pentachloride], with no inhibitor, on two surfaces. The first is bare Mo(110), and the second is each member in turn"], "method": "Plane-wave PAW DFT, on periodic slabs. Learned potentials quenched any glass and proposed the poses and paths, and r²SCAN+rVV10 refined the lowest, so it gives the structures, bond lengths and charges. The other functionals' energies are single points on those structures, with hybrids only where the slab has a gap. A lower pose or path may exist, and only a few sorts of first reaction were searched.", "known_errors": "Such calculations failed our test of whether they predict a measured selectivity. A kinetic rule, which we fixed beforehand, turned their energies into a call of growth on one surface, on the other, or with no selectivity. It was right for 22 of 50 published cases (44%), where always saying “no selectivity” is right for 25. Of the 25 selective cases it got 6 and had 3 backwards, and it called 9 of the other 25 selective. Where all the functionals agreed it was right for 19 of 38. On 24 further cases it got 11, as does that same guess. This tests the slabs, the energies and that rule together, and says nothing of any one energy's accuracy. The simpler comparisons of rates that are given here weren't tested themselves, and neither they nor the methods' agreement should be read as a forecast of whether or where a film grows. Each surface is one small, ideal patch, which is taken to stay as it is. A rate is that of the most reactive site that was found, however scarce, so a face with few such sites can seem as reactive as one with many. Steps, grain boundaries, dirt, later reactions, the precursor's decomposition in the gas and the growth of nuclei are left out, so a ratio of first steps' rates isn't a film's selectivity. This method's transition states missed our check against measurements: r²SCAN+rVV10 put 18 of 19, mostly of small molecules on silicon and metals, lower against the gas than experiments do, and was off by 0.38 eV on average (76% of their mean size, or 3.7 decades in a rate at 250 °C), and rev-vdW-DF2 by 0.30 eV (59%). A second check judged r²SCAN+rVV10's mean errors by pass marks that we fixed beforehand. Its measurements are mostly of small molecules, and its desorptions mostly of weakly bound ones, near 200 K. The 55 free-energy barriers to desorption from metals were 22% off, mostly too high, which passes, but is no better than guessing one value for all (rev-vdW-DF2 was 30% off, mostly too low, and misses). Without Au and Ag r²SCAN+rVV10's error is 32%, which would miss. The 31 on bare oxides and graphite were 18% off, which passes (rev-vdW-DF2 was 29% off, and misses). The 20 prefactors of desorption were 1.5 decades off, mostly too high, which only just passes, but is no better than guessing one value for all. The 16 free-energy barriers to a first reaction on metals were 26% off, mostly too low, which misses (rev-vdW-DF2 was 26% off, mostly too low, and misses). The 14 free-energy barriers to a layer's decomposition on metals were 51% off, mostly too high, which misses, and is no better than guessing one value for all (rev-vdW-DF2 was 50% off, and misses). The worst was four times too high, in a perfect layer that left its fragments no free site, and 3 more layers gave no value. The 10 chances that a precursor reacts at a collision were 4.2 decades off, too high in 8, which misses, and is no better than guessing one value for all (rev-vdW-DF2 was 4.0 decades off, too high in 8, and misses). About half of those references are our estimates from the dose that saturates a face, whereas the calculation is for its best site. The 12 chances that H₂ or CH₄ reacts at a collision with a metal were 1.6 decades off, too high in 12, which passes (rev-vdW-DF2 was 1.0 decades off, too high in 10, and passes). The 43 full layers' densities were 27% off, which misses. On metals the outcome was right for 42 of 43 molecules that react on heating, and 18 of 27 that leave whole, which misses. Another 5 of its slowest cases hadn't ended. No rate was checked for a precursor of Mo, Ru or Hf, on a native oxide, or for any precursor on a layer.", "definitions": "Energies are electronic ones, in eV, with no zero-point term. A binding energy, a top and a reaction energy count from the surface and the molecule apart, and are negative where they lie lower. A reaction's top is its highest saddle, or what stands in for one, and its products may lie higher still. Its barrier is that top above the whole molecule's bound state, as it's given. No barrier was searched between that state and the gas or a path's start, so the desorption barrier is taken as the binding's size. A reaction's values are those of the site where its path was followed, and its product may lie lower at another. A table of the fastest reaction's rates takes each method's own fastest at each temperature. A star marks what is bound to the surface, and ·H a molecule or ligand that has taken up a hydrogen.", "rates": {"about": "Rates are by transition-state theory, from each named method's energies on r²SCAN+rVV10's structures, with a value for each temperature. The spread is the range of the methods' logarithms. rev-vdW-DF2 and optB88-vdW are close kin, so their agreement shows little. Gases are ideal, with their translation, rigid rotation, symmetry number and spin. Calculated vibrations are r²SCAN+rVV10's harmonic ones, of the whole molecule and of the surface's light atoms that it engages. A small imaginary one counts as real, and any under 50 cm⁻¹ is raised to that. Estimated vibrations come from a rule of ours, which turns a gas's rigid motions into soft vibrations and is fitted to calculated ones, so their prefactors are only typical ones. On 919 calculated states, most of them outside that fit, it misses the free energy's thermal part by 12% on average (about 13-fold in a rate at 280 °C), and by far more with bulky ligands, so it's shifted to match a like calculated state where there is one. Every site is taken to cover 0.2 nm², to match the calculated one, to ignore its neighbours and to trap each molecule that strikes it while it's empty. Desorption follows from that by detailed balance. “At once” marks a constant over kT/h, about 10¹³ s⁻¹, where this theory fails and no spread is given. A reaction's rate is how fast an unreacted site is converted for good, if that were its only reaction. A product can fall back until its by-product leaves, or until a further step uses it up, which is assumed to take a second. Only the time that a site spends unreacted is counted, so a rate can exceed that step's. A reaction with no barrier, whose product lies below the bound molecule, is taken straight from the gas, with no wait as that molecule, so its rate is an upper limit. An H atom that splits off an arriving molecule on a metal is assumed not to return. The rate includes the wait for a molecule, so it can't exceed the collisions, and methods that all reach that limit may still differ on the barrier. Tunnelling, other conformers and a weakly bound molecule's free gliding are left out, so the spread isn't the whole error. These are single steps on an ideal face, and not rates of growth.", "celsius": [250, 400, 550], "pressures_Pa": {"precursor": 10, "co-reactant": 100}}, "surfaces": {"Mo(110)": {"is": "bare Mo(110)", "work_function_eV": {"r²SCAN+rVV10": 4.74}}, "TiO₂": {"is": "amorphous TiO₂ with 4.1 OH per nm²", "note": "This is one patch of 1.5 nm² of one glass, whose sites differ from each other and from other patches'. It has a hollow about 5 Å deep. In r²SCAN+rVV10 its three water molecules gain 1.35, 1.05 and 0.44 eV in turn, so the last is too weakly bound to stay even in moist air, and the second would probably desorb in a hot, dry reactor.", "slab's_band_edges_from_the_vacuum_eV": {"r²SCAN+rVV10": {"highest_filled": -7.82, "lowest_empty": -4.6}, "HSE06-D3(BJ)": {"highest_filled": -8.55, "lowest_empty": -4.15}}}}, "precursor_on_the_clean_surfaces": {"Mo(110)": {"cell": "1.12 nm², 64 atoms before the gas, 3×3 k-points and 510 eV", "doubts": ["Some of these results are doubtful; see the notes after them."], "whole_molecule": {"held_by": "4 bonds between its Mo and the face's Mo and 8 bonds between its Cl and the face's Mo", "shortest_distances_Å": {"its Mo to the face's Mo": 2.58, "its Cl to the face's Mo": 2.41}, "its_most_stretched_bond": "Mo–Cl, by 16%", "bader_charge_of_the_bound_molecule_e": -1.8, "binding_energy_eV": {"r²SCAN+rVV10": -6.78, "rev-vdW-DF2": -6.31, "optB88-vdW": -6.23, "spread": "0.55 eV (8%)"}, "vibrations": "calculated", "desorption": {"log10_prefactor_per_second_at_400_C": 17.4, "log10_rate_constant_per_second": {"r²SCAN+rVV10": [-46.6, -32.3, -23.3], "rev-vdW-DF2": [-42.0, -28.8, -20.4], "optB88-vdW": [-41.3, -28.2, -19.9], "spread": [5.3, 4.1, 3.4]}}}, "fastest_reaction_by_r²SCAN+rVV10_at_400_C": {"equation": "MoCl₅ → MoCl₄* + Cl*", "doubts": ["Some of these results are doubtful; see the notes after them."], "sort": "scission of its Mo–Cl bond", "bader_charge_of_the_gas's_atoms_at_its_end_e": -2.19, "reaction_energy_eV": {"r²SCAN+rVV10": -7.56, "rev-vdW-DF2": -6.98, "optB88-vdW": -6.85, "spread": "0.71 eV (9%)"}, "vibrations": "calculated", "notes_on_the_results": {"doubts": ["No barrier was found on the path to its product, so its rate is an upper limit."]}}, "log10_rate_of_the_fastest_reaction_per_site_per_second": {"r²SCAN+rVV10": [4.1, 4.1, 4.0], "rev-vdW-DF2": [4.1, 4.1, 4.0], "optB88-vdW": [4.1, 4.1, 4.0], "spread": [0.0, 0.0, 0.0]}, "notes_on_the_results": {"doubts": ["The search for poses also met a reacted state (MoCl₅ → MoCl₃* + Cl* + Cl*) at about -7.7 eV in r²SCAN+rVV10, below the bound molecule and every product on the surface that is given. No path to it is given, so the molecule may be held more firmly than these values and rates suggest."]}}, "TiO₂": {"cell": "1.46 nm², 117 atoms before the gas, 1×1 k-points and 540 eV", "doubts": ["Some of these results are doubtful; see the notes after them."], "whole_molecule": {"held_by": "1 bond between its Mo and the face's O, 2 bonds between its Cl and the face's Ti and 1 hydrogen bond between its Cl and the face's H", "shortest_distances_Å": {"its Mo to the face's O": 1.76, "its Cl to the face's Ti": 2.46, "its Cl to the face's H": 2.37}, "its_most_stretched_bond": "Mo–Cl, by 19%", "bader_charge_of_the_bound_molecule_e": -0.45, "binding_energy_eV": {"r²SCAN+rVV10": -1.52, "rev-vdW-DF2": -1.21, "optB88-vdW": -1.39, "HSE06-D3(BJ)": -1.62, "spread": "0.41 eV (27%)"}, "vibrations": "calculated", "desorption": {"log10_prefactor_per_second_at_400_C": 18.1, "log10_rate_constant_per_second": {"r²SCAN+rVV10": [4.8, 7.8, 9.6], "rev-vdW-DF2": [7.8, 10.1, 11.5], "optB88-vdW": [6.0, 8.7, 10.4], "HSE06-D3(BJ)": [3.8, 7.0, 9.0], "spread": [4.0, 3.1, 2.5]}}}, "fastest_reaction_by_r²SCAN+rVV10_at_400_C": {"equation": "O–H* + MoCl₅ → O–MoCl₄* + HCl", "sort": "exchange of its Cl with the face's O–H", "lengths_at_its_top_Å": {"O–H, parting": 1.07, "H–Cl, forming": 1.72, "Mo–O, forming": 1.89}, "barrier_eV": {"rev-vdW-DF2": 0.5, "optB88-vdW": 0.49, "HSE06-D3(BJ)": 0.51}, "top_eV": {"r²SCAN+rVV10": -0.98, "rev-vdW-DF2": -0.71, "optB88-vdW": -0.9, "HSE06-D3(BJ)": -1.12, "spread": "0.41 eV (42%)"}, "reaction_energy_with_the_by_product_in_the_gas_eV": {"r²SCAN+rVV10": -1.39, "rev-vdW-DF2": -1.15, "optB88-vdW": -1.32, "HSE06-D3(BJ)": -1.6, "spread": "0.45 eV (32%)"}, "desorption_barrier_of_the_by_product_eV": {"r²SCAN+rVV10": 0.44, "rev-vdW-DF2": 0.35, "optB88-vdW": 0.41, "HSE06-D3(BJ)": 0.4, "spread": "0.09 eV (20%)"}, "vibrations": "calculated and estimated"}, "log10_rate_of_the_fastest_reaction_per_site_per_second": {"r²SCAN+rVV10": [4.1, 4.0, 3.6], "rev-vdW-DF2": [3.9, 2.9, 2.1], "optB88-vdW": [4.1, 3.9, 3.2], "HSE06-D3(BJ)": [4.1, 4.1, 3.9], "spread": [0.2, 1.2, 1.8]}, "other_reactions": [{"equation": "MoCl₅ → MoCl₄* + Cl*, with one of the face's O pulled off it and onto the Mo", "r²SCAN+rVV10": {"top_eV": -1.41, "reaction_energy_eV": -2.03}, "notes_on_the_results": {"doubts": ["At 400 °C its product mostly falls back."]}}], "notes_on_the_results": {"doubts": ["One of the face's protons moved to, or well towards, another atom under the bound molecule. The binding includes that, and no barrier to it was searched for.", "D3's coefficients for Mo switch near these structures, by a step of about 0.08 eV for each such atom, so HSE06-D3(BJ)'s values are less sure."]}}}, "co_reactant_on_the_clean_surface": {"Mo(110)": {"cell": "1.12 nm², 64 atoms before the gas, 3×3 k-points and 510 eV", "whole_molecule": {"held_by": "2 bonds between its H and the face's Mo", "shortest_distances_Å": {"its H to the face's Mo": 1.88}, "its_most_stretched_bond": "H–H, by 17%", "bader_charge_of_the_bound_molecule_e": -0.17, "binding_energy_eV": {"r²SCAN+rVV10": -0.5, "rev-vdW-DF2": -0.4, "optB88-vdW": -0.35, "spread": "0.15 eV (30%)"}, "vibrations": "calculated", "desorption": {"log10_prefactor_per_second_at_400_C": 14.4, "log10_rate_constant_per_second": {"r²SCAN+rVV10": [10.2, 11.2, 11.7], "rev-vdW-DF2": [11.1, 11.9, 12.3], "optB88-vdW": [11.6, 12.3, 12.6], "spread": [1.4, 1.1, 0.9]}}}, "fastest_reaction_by_r²SCAN+rVV10_at_400_C": {"equation": "H₂ → H* + H*", "doubts": ["Some of these results are doubtful; see the notes after them."], "sort": "scission of its H–H bond", "lengths_at_its_top_Å": {"H–H, parting": 1.06}, "bader_charge_of_the_gas's_atoms_at_its_end_e": -0.98, "barrier_eV": {"r²SCAN+rVV10": 0.05, "rev-vdW-DF2": 0.07, "optB88-vdW": 0.08, "spread": "0.03 eV"}, "top_eV": {"r²SCAN+rVV10": -0.45, "rev-vdW-DF2": -0.34, "optB88-vdW": -0.27, "spread": "0.18 eV (40%)"}, "reaction_energy_eV": {"r²SCAN+rVV10": -1.62, "rev-vdW-DF2": -1.41, "optB88-vdW": -1.33, "spread": "0.29 eV (18%)"}, "vibrations": "calculated", "log10_prefactor_per_second_at_400_C": 13.0, "notes_on_the_results": {"doubts": ["By r²SCAN+rVV10 at 400 °C its H could return within a second, so its rate holds only if that H is carried off."]}}, "log10_rate_of_the_fastest_reaction_per_site_per_second": {"r²SCAN+rVV10": [6.2, 6.2, 6.1], "rev-vdW-DF2": [6.2, 6.1, 6.0], "optB88-vdW": [6.2, 6.0, 5.9], "spread": [0.0, 0.2, 0.2]}}}, "co_reactant_on_what_the_precursor_leaves_at_250_C": {"TiO₂": {"the_fragment": "It's the product of O–H* + MoCl₅ → O–MoCl₄* + HCl. The fragment is taken as given. By r²SCAN+rVV10 at 250 °C and 10 Pa it forms at 10^4.1 s⁻¹ for each site. An atom that is called the face's may be the fragment's.", "cell": "1.46 nm², 121 atoms before the gas, 1×1 k-points and 540 eV", "whole_molecule": {"held_by": "no bond or hydrogen bond, going by distances", "shortest_distances_Å": {"its H to the face's Ti": 2.66}, "bader_charge_of_the_bound_molecule_e": 0.01, "binding_energy_eV": {"r²SCAN+rVV10": -0.12, "rev-vdW-DF2": -0.08, "optB88-vdW": -0.11, "HSE06-D3(BJ)": -0.12, "spread": "0.04 eV (33%)"}, "vibrations": "calculated", "desorption": {"log10_prefactor_per_second_at_400_C": 13.0, "log10_rate_constant_per_second": {"r²SCAN+rVV10": [13.0, 13.0, 13.0], "rev-vdW-DF2": ["at once", "at once", 13.2], "optB88-vdW": ["at once", 13.1, 13.0], "HSE06-D3(BJ)": [13.0, 13.0, 13.0], "spread": [null, null, 0.2]}}}, "fastest_reaction_by_r²SCAN+rVV10_at_400_C": {"equation": "MoCl₄* + H₂ → MoHCl₃* + HCl", "doubts": ["Some of these results are doubtful; see the notes after them."], "sort": "transfer of its hydrogen to the fragment's Cl", "lengths_at_its_top_Å": {"H–H, parting": 1.83, "H–Cl, forming": 1.3, "Mo–H, forming": 1.68}, "barrier_eV": {"r²SCAN+rVV10": 1.22, "rev-vdW-DF2": 1.24, "optB88-vdW": 1.27, "HSE06-D3(BJ)": 1.07, "spread": "0.20 eV (16%)"}, "top_eV": {"r²SCAN+rVV10": 1.1, "rev-vdW-DF2": 1.16, "optB88-vdW": 1.15, "HSE06-D3(BJ)": 0.95, "spread": "0.21 eV (19%)"}, "reaction_energy_with_the_by_product_in_the_gas_eV": {"r²SCAN+rVV10": 1.55, "rev-vdW-DF2": 1.54, "optB88-vdW": 1.63, "HSE06-D3(BJ)": 1.38, "spread": "0.25 eV (16%)"}, "the_same_with_the_product_settled_to_a_lower_form_which_the_rates_do_not_use_eV": {"r²SCAN+rVV10": 1.04, "rev-vdW-DF2": 0.97, "optB88-vdW": 1.0, "HSE06-D3(BJ)": 0.67, "spread": "0.37 eV (36%)"}, "desorption_barrier_of_the_by_product_eV": {"r²SCAN+rVV10": 0.57, "rev-vdW-DF2": 0.5, "optB88-vdW": 0.58, "HSE06-D3(BJ)": 0.56, "spread": "0.08 eV (14%)"}, "vibrations": "calculated", "log10_prefactor_per_second_at_400_C": 11.9, "notes_on_the_results": {"doubts": ["Its rate has the by-product leave before the product takes its settled form. If the two go together, the reaction may last more readily than its rate says, by up to 2.0 decades in r²SCAN+rVV10 at 250 °C."]}}, "log10_rate_of_the_fastest_reaction_per_site_per_second": {"r²SCAN+rVV10": [-8.4, -5.1, -3.1], "rev-vdW-DF2": [-8.3, -5.1, -3.1], "optB88-vdW": [-9.1, -5.6, -3.5], "HSE06-D3(BJ)": [-6.7, -3.9, -2.1], "spread": [2.4, 1.7, 1.4]}}}, "comparison": {"about": "These are calculated steps on ideal slabs, and no forecast of whether or where a film grows, even where the methods agree. A rule that we built on such steps called 22 of 50 published cases of selective deposition rightly (44%), where always saying “no selectivity” gets 25. What follows comes from the same states as the rates above. The precursor's uptake is how often an empty site gains it for at least a second. Where the bound molecule stays that long, every collision is assumed to count, less any that a calculated saddle before that state turns back. Otherwise it's the collisions times the chance of its likeliest reaction that leaves its central atom there. It has a range where a product can fall back or carry that atom off, or where the whole molecule, if it ignored its neighbours, would fill most sites but leaves within a second, as the further step that uses that state up takes a second or no time. Where r²SCAN+rVV10 has a by-product leave within that second, its calculated exit is the further step, and gives no range.", "log10_of_the_precursor's_uptake_on_Mo(110)_over_that_on_TiO₂": {"r²SCAN+rVV10": [0.0, 0.4], "rev-vdW-DF2": [0.3, "0.0 to 1.2", "0.1 to 1.9"], "optB88-vdW": [0.0, 0.2, 0.8]}, "at_400_C": "By r²SCAN+rVV10, on Mo(110) the precursor binds by 6.8 eV and stays, and is assumed to be taken up at every collision, which is an upper limit, as any barrier on its way in is left out. On TiO₂ the precursor is taken up by reacting (O–H* + MoCl₅ → O–MoCl₄* + HCl), at about 10^4 s⁻¹. Its calculated uptake is within tenfold on the two by r²SCAN+rVV10 and optB88-vdW, but left undecided between the two by rev-vdW-DF2. It's over 1 s⁻¹ on both by all 3 methods."}, "run_times": {"about": "Measured hours of all the calculations that this pair draws on, most of which other records share. A card is a GPU.", "programs": ["dft", "dft", "PET-MAD-S 1.6.0", "simple-dftd3 1.7"], "r²SCAN+rVV10": {"core_hours": 405.01, "card_hours": 0.08}, "rev-vdW-DF2": {"core_hours": 22.62}, "optB88-vdW": {"core_hours": 20.18}, "HSE06-D3(BJ)": {"core_hours": 13.79, "card_hours": 0.07}, "searches, and other runs": {"core_hours": 75.01, "card_hours": 0.09}}}